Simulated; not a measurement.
{"material": "amorphous SiO₂/largely crystalline HfO₂ with an oxide layer of 50% Ta and 50% W, at 3.6×10¹⁴ cations/cm²", "family": "thinner and thicker dipole layers between amorphous silica and largely crystalline hafnia", "design": {"dopant": "W", "codopant": "Ta", "share": 50, "cations": 4}, "added_cations_1e14_per_cm2": {"Ta": 1.81, "W": 1.81}, "method": "Learned potentials made this structure. NEP89 quenched the two films, and PET-MAD relaxed them, and then, with every mass set to 25 u, melted the middle of the stack at 5000 K, held it at 3200 K for 4.5 ps, cooled it to 1400 K in 9 ps and then to 100 K, and relaxed it. r²SCAN at 500 eV (PAW, Γ point, dipole correction) then relaxed it for up to 12 steps, towards 0.12 eV/Å. Atoms tagged 0 stayed where the potentials put them, and those tagged 2 moved as one body. The undoped stacks' and crystalline oxides' values were calculated beforehand in the DFT code, with the same PAW files. A threshold shift is the vacuum step of a blank, which is the same stack with a layer of HfO₂, less this stack's. The blank's layer has as many cations as this one. What HSE06 adds to the blank is taken from a blank with eight. No cell was tested for whether bonds still join the silica to the hafnia.", "check_against_measurements": "At this dose the method failed its check. With La, Al and Y, mean shifts from the blank were 0.165 V off, where predicting no shift gives 0.166, though the three came out in the measured order. From the stack with no layer, which wasn't the check's zero, they were 0.05 V off. The measured values were interpolated or scaled from other doses, and the other elements and quantities are unchecked at this one. Measured with Ta alone, in other stacks: about +0.1 V from a cap of unknown dose (Sato et al., VLSI Symposium 2008). No measured shift was compared for W.", "limits": "There is no silicon channel, gate metal or fixed charge, and the layer was put at the interface by hand. The potentials have no explicit long-range electrostatics. PET-MAD's energies favour large dipoles more than r²SCAN's do, so it probably exaggerates differences between layers. The slab's free faces can set its gap. The melt's height is fixed by an assumed volume for each oxide, which the added thickness mostly repeats.", "note": "This is one small glass. Its step scatters from glass to glass by 0.6 to 1.2 V, depending on the layer, so only the mean of many is a prediction. A state's shares are as the DFT code divides it among the atoms, and another division would give other shares.", "zero_of_the_shifts": "The blank only adds HfO₂ to HfO₂, which should shift nothing, yet its vacuum step lies 0.21 ± 0.05 V from that of the stack with no layer, for an unknown cause. So the zero of these shifts is unsure by about that much, and those from the blank were mostly more negative than the measured ones. This layer's mean shift is negative from the blank and positive from the stack with no layer, so the calculation doesn't show which way it moves a threshold.", "threshold_shift_of_all_cells_V": {"mean": -0.165, "standard_error": 0.078, "cells": 126, "mean_from_the_stack_with_no_layer": 0.047}, "r2SCAN": {"vacuum_step_hafnia_less_silica_eV": -1.415, "slab_gap_eV": 3.612, "highest_filled_state_shares": {"Si": 0.0, "O": 0.95, "Hf": 0.05, "W": 0.0, "Ta": 0.0}, "lowest_empty_state_shares": {"Si": 0.0, "O": 0.39, "Hf": 0.05, "W": 0.39, "Ta": 0.17}, "threshold_shift_V": -0.525, "largest_force_left_eV_per_angstrom": 0.078, "dopants": {"Ta": {"effective_coordination_number": 5.65, "oxygen_bond_angstrom": 1.98, "share_of_its_oxygens_on_Si": 0.08, "share_of_its_oxygens_on_Hf": 0.67}, "W": {"effective_coordination_number": 4.08, "oxygen_bond_angstrom": 1.798, "share_of_its_oxygens_on_Si": 0.0, "share_of_its_oxygens_on_Hf": 0.56}}, "Si_O_Si_bridges": 46, "oxygens_on_one_Si": 4, "O_O_bonds": 0}, "structure_from_the_learned_potentials": {"cell_angstrom": [10.5, 10.5, 29.0], "elements": "Si O O Si O O O O O O O O O O Si O O O O Si O Si O Si O O O Si O O Si O Si Si O O O O O Si O O Si Si Si Si Si O O O O O O Si Si O O O Si Si Si Si O O O O O O Si Si O O O O O Hf O O Hf Hf O O O Hf Hf O Hf O Hf O O Hf O O O O O O O O O O Hf Hf O Hf O Hf Hf Hf O O Hf O O O O O O O O Hf O O O O O O Hf O O Hf O Hf Hf O Hf O Hf Hf Hf O O O O O W Ta O O O O O Ta O O O O W", "tags": "011000001100101101111111010100100110011011101011111001101100001100000110122221121212221222111222221221211121111121112211121121211222111122212122111111111111111", "positions_angstrom": [[5.218, 5.362, 8.244], [1.13, 5.932, 11.799], [7.986, 3.888, 9.5], [4.324, 3.213, 6.355], [1.137, 1.319, 6.171], [6.629, 0.207, 6.373], [0.399, 10.289, 8.325], [4.559, 6.758, 7.685], [2.122, 5.312, 9.424], [1.368, 7.92, 13.997], [2.836, 3.386, 5.713], [2.194, 7.564, 6.901], [0.825, 8.04, 10.123], [7.838, 1.337, 8.491], [1.564, 3.737, 9.387], [9.452, 6.066, 10.307], [4.456, 1.588, 6.484], [9.175, 9.424, 10.133], [5.948, 6.788, 12.038], [8.828, 1.61, 12.487], [5.434, 5.388, 9.834], [4.471, 9.742, 9.661], [3.727, 0.019, 10.87], [6.03, 2.478, 12.052], [0.028, 6.51, 5.753], [9.314, 0.057, 12.636], [10.154, 7.907, 7.906], [0.083, 6.958, 11.105], [5.563, 3.87, 5.479], [4.366, 4.037, 7.778], [9.321, 3.059, 15.018], [4.326, 9.26, 6.532], [7.028, 4.199, 6.181], [9.325, 4.78, 9.322], [9.828, 7.906, 12.181], [3.38, 8.829, 8.897], [7.637, 2.713, 6.389], [5.589, 8.731, 10.271], [4.788, 1.629, 12.579], [1.472, 2.885, 6.45], [3.695, 5.585, 11.767], [7.466, 8.895, 12.095], [5.985, 8.394, 11.808], [0.607, 7.782, 6.583], [2.343, 5.132, 11.073], [0.201, 0.11, 6.704], [8.979, 9.22, 11.754], [5.828, 4.095, 12.169], [0.241, 3.358, 15.808], [7.294, 1.932, 12.921], [5.063, 9.324, 12.756], [1.792, 2.91, 8.041], [9.182, 0.542, 6.392], [5.276, 5.446, 11.445], [7.795, 2.295, 9.79], [9.522, 5.233, 7.802], [6.339, 2.137, 10.49], [9.667, 2.578, 13.5], [10.381, 8.952, 9.138], [7.81, 1.194, 6.889], [5.103, 0.162, 6.925], [3.623, 8.076, 7.472], [10.483, 3.714, 9.647], [8.923, 1.891, 10.896], [5.194, 0.178, 8.533], [0.514, 9.245, 5.868], [6.644, 5.122, 7.476], [0.252, 3.848, 5.976], [9.777, 5.136, 6.215], [4.132, 0.14, 12.457], [9.36, 6.78, 14.83], [8.309, 4.967, 5.493], [8.619, 1.801, 15.882], [5.401, 8.482, 21.696], [5.403, 5.763, 21.512], [1.905, 7.017, 23.093], [1.904, 5.764, 21.512], [5.977, 5.837, 14.863], [6.909, 8.535, 18.12], [5.399, 1.762, 23.085], [8.254, 4.226, 15.301], [3.65, 0.469, 23.45], [3.508, 9.682, 19.829], [7.15, 9.6, 21.982], [0.152, 4.354, 21.999], [1.899, 3.237, 21.703], [7.8, 6.243, 16.038], [7.148, 2.909, 23.519], [8.898, 1.762, 23.088], [8.901, 3.24, 21.706], [8.699, 6.963, 17.737], [2.003, 5.543, 19.314], [5.911, 2.188, 18.314], [7.15, 8.164, 23.516], [1.895, 0.513, 21.498], [8.905, 5.768, 21.518], [8.898, 0.515, 21.499], [1.903, 8.484, 21.695], [3.427, 1.787, 19.515], [0.149, 2.908, 23.521], [5.4, 0.511, 21.498], [7.063, 7.084, 19.623], [3.651, 4.352, 21.992], [10.313, 3.072, 18.375], [0.188, 9.808, 19.879], [5.535, 5.691, 19.299], [3.653, 8.165, 23.514], [1.797, 0.667, 19.404], [8.667, 5.785, 19.354], [9.779, 0.09, 16.323], [7.15, 10.004, 19.847], [3.752, 4.836, 19.855], [5.402, 7.016, 23.094], [1.648, 3.97, 17.983], [3.746, 4.816, 17.033], [3.469, 4.341, 14.63], [7.148, 0.467, 23.454], [3.655, 5.72, 23.467], [5.249, 9.825, 17.916], [0.288, 2.047, 19.962], [3.035, 0.124, 13.601], [3.652, 9.6, 21.978], [7.142, 4.528, 19.86], [0.193, 1.068, 17.738], [7.152, 5.72, 23.472], [2.699, 2.121, 15.966], [8.902, 8.486, 21.704], [0.076, 4.883, 19.77], [9.021, 0.367, 19.431], [5.402, 3.236, 21.7], [0.159, 5.721, 23.475], [1.898, 1.762, 23.086], [6.856, 7.934, 16.247], [7.272, 3.066, 17.259], [5.093, 0.768, 19.38], [8.471, 2.1, 18.634], [0.153, 9.602, 21.98], [0.147, 0.467, 23.455], [8.904, 7.019, 23.1], [2.506, 0.103, 15.482], [7.151, 4.354, 21.997], [2.451, 10.353, 17.64], [3.649, 2.91, 23.516], [0.156, 8.165, 23.514], [0.206, 8.68, 16.445], [6.322, 5.014, 17.317], [4.979, 4.605, 15.646], [2.144, 3.876, 16.082], [2.22, 3.474, 10.892], [5.793, 3.036, 15.665], [8.855, 4.398, 17.84], [1.383, 5.817, 15.922], [3.306, 8.704, 16.089], [3.518, 8.684, 17.933], [0.669, 0.325, 14.996], [2.247, 7.309, 18.554], [4.939, 7.341, 18.317], [8.475, 9.84, 17.7], [0.52, 7.299, 15.332]]}, "structure_after_r2SCAN": {"cell_angstrom": [10.5, 10.5, 29.0], "elements": "Si O O Si O O O O O O O O O O Si O O O O Si O Si O Si O O O Si O O Si O Si Si O O O O O Si O O Si Si Si Si Si O O O O O O Si Si O O O Si Si Si Si O O O O O O Si Si O O O O O Hf O O Hf Hf O O O Hf Hf O Hf O Hf O O Hf O O O O O O O O O O Hf Hf O Hf O Hf Hf Hf O O Hf O O O O O O O O Hf O O O O O O Hf O O Hf O Hf Hf O Hf O Hf Hf Hf O O O O O W Ta O O O O O Ta O O O O W", "tags": "011000001100101101111111010100100110011011101011111001101100001100000110122221121212221222111222221221211121111121112211121121211222111122212122111111111111111", "positions_angstrom": [[5.218, 5.362, 8.244], [1.144, 5.924, 11.776], [7.994, 3.881, 9.51], [4.324, 3.213, 6.355], [1.137, 1.319, 6.171], [6.629, 0.207, 6.373], [0.399, 10.289, 8.325], [4.559, 6.758, 7.685], [2.142, 5.315, 9.414], [1.311, 7.755, 14.002], [2.836, 3.386, 5.713], [2.194, 7.564, 6.901], [0.832, 8.05, 10.124], [7.838, 1.337, 8.491], [1.577, 3.742, 9.383], [9.459, 6.065, 10.294], [4.456, 1.588, 6.484], [9.157, 9.391, 10.117], [5.973, 6.76, 12.015], [8.857, 1.562, 12.458], [5.435, 5.365, 9.831], [4.478, 9.738, 9.659], [3.746, 0.01, 10.878], [6.048, 2.442, 12.051], [0.028, 6.51, 5.753], [9.322, 0.011, 12.606], [10.154, 7.907, 7.906], [0.093, 6.948, 11.09], [5.563, 3.87, 5.479], [4.366, 4.037, 7.778], [9.303, 2.849, 15.027], [4.326, 9.26, 6.532], [7.028, 4.199, 6.181], [9.332, 4.773, 9.32], [9.82, 7.872, 12.174], [3.38, 8.829, 8.897], [7.637, 2.713, 6.389], [5.596, 8.721, 10.259], [4.821, 1.582, 12.606], [1.472, 2.885, 6.45], [3.711, 5.577, 11.768], [7.462, 8.875, 12.091], [5.988, 8.366, 11.791], [0.607, 7.782, 6.583], [2.364, 5.128, 11.062], [0.201, 0.11, 6.704], [8.974, 9.179, 11.736], [5.829, 4.058, 12.157], [0.188, 3.11, 15.881], [7.331, 1.913, 12.9], [5.059, 9.278, 12.748], [1.792, 2.91, 8.041], [9.182, 0.542, 6.392], [5.289, 5.417, 11.442], [7.806, 2.286, 9.791], [9.522, 5.233, 7.802], [6.354, 2.102, 10.491], [9.721, 2.47, 13.5], [10.381, 8.952, 9.138], [7.81, 1.194, 6.889], [5.103, 0.162, 6.925], [3.623, 8.076, 7.472], [10.498, 3.718, 9.647], [8.95, 1.872, 10.875], [5.194, 0.178, 8.533], [0.514, 9.245, 5.868], [6.644, 5.122, 7.476], [0.252, 3.848, 5.976], [9.777, 5.136, 6.215], [4.142, 0.106, 12.468], [9.352, 6.558, 14.834], [8.309, 4.967, 5.493], [8.59, 1.569, 15.84], [5.261, 8.166, 21.669], [5.262, 5.447, 21.485], [1.764, 6.702, 23.067], [1.763, 5.448, 21.485], [5.93, 5.548, 14.83], [6.812, 8.23, 18.086], [5.259, 1.446, 23.058], [8.231, 4.009, 15.274], [3.509, 0.153, 23.423], [3.388, 9.355, 19.795], [7.01, 9.284, 21.955], [0.011, 4.039, 21.973], [1.758, 2.921, 21.676], [7.757, 5.982, 16.002], [7.007, 2.594, 23.492], [8.758, 1.446, 23.061], [8.76, 2.925, 21.68], [8.593, 6.662, 17.733], [1.869, 5.269, 19.33], [5.826, 1.853, 18.28], [7.01, 7.848, 23.489], [1.754, 0.198, 21.472], [8.764, 5.452, 21.491], [8.757, 0.199, 21.472], [1.762, 8.168, 21.669], [3.311, 1.473, 19.509], [0.008, 2.593, 23.494], [5.259, 0.195, 21.471], [6.921, 6.757, 19.586], [3.51, 4.036, 21.965], [10.237, 2.79, 18.341], [0.057, 9.488, 19.85], [5.399, 5.374, 19.234], [3.512, 7.85, 23.488], [1.684, 0.353, 19.373], [8.535, 5.463, 19.34], [9.697, -0.182, 16.304], [7.03, 9.694, 19.814], [3.614, 4.556, 19.832], [5.261, 6.7, 23.068], [1.578, 3.718, 17.988], [3.742, 4.472, 17.027], [3.424, 4.047, 14.614], [7.007, 0.152, 23.428], [3.514, 5.405, 23.44], [5.146, 9.514, 17.88], [0.167, 1.726, 19.927], [3.04, 0.054, 13.608], [3.511, 9.285, 21.951], [6.999, 4.211, 19.818], [0.129, 0.762, 17.709], [7.012, 5.405, 23.445], [2.62, 1.85, 15.984], [8.762, 8.171, 21.677], [-0.053, 4.555, 19.761], [8.91, 0.072, 19.404], [5.261, 2.92, 21.674], [0.019, 5.406, 23.448], [1.757, 1.446, 23.06], [6.801, 7.667, 16.202], [7.188, 2.761, 17.241], [4.972, 0.452, 19.346], [8.403, 1.793, 18.571], [0.012, 9.286, 21.953], [0.006, 0.152, 23.428], [8.764, 6.703, 23.073], [2.425, -0.166, 15.454], [7.01, 4.039, 21.97], [2.407, 10.083, 17.604], [3.508, 2.594, 23.489], [0.015, 7.849, 23.487], [0.16, 8.414, 16.489], [6.262, 4.717, 17.267], [4.952, 4.299, 15.604], [2.115, 3.619, 16.1], [2.244, 3.474, 10.878], [5.78, 2.732, 15.599], [8.76, 4.095, 17.83], [1.385, 5.559, 15.877], [3.161, 8.394, 16.046], [3.419, 8.377, 17.888], [0.593, 0.034, 14.976], [2.152, 7.009, 18.534], [4.843, 7.032, 18.238], [8.378, 9.557, 17.665], [0.512, 7.07, 15.34]]}, "run_times": ["melt and quench of 2 cells with the learned potential PET-MAD, 64 runs (159 atoms): 2,509 to 5,052 s each on 4 vCPUs (AMD EPYC, Intel Xeon).", "r²SCAN relaxation, 128 runs (159 atoms): 104 to 680 s each on 16 vCPUs (AMD EPYC, Intel Xeon).", "HSE06 single point, 4 runs (159 atoms): 399 to 726 s each on 16 vCPUs (AMD EPYC)."]}